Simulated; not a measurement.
{"formula": "Bi2MnSe4", "space_group": "C2/m", "property": "lattice thermal conductivity", "of": {"temperature_K": 600}, "method": {"name": "the phonons' Boltzmann equation with three-phonon, four-phonon and isotope scattering but none by spins, and wave-like tunnelling between branches, on forces from r²SCAN+rVV10", "program": "The DFT code, phono3py 4.13 and FourPhonon 1.3, with our own scripts for the force constants", "known_error": "In our tests near 300 K, some in PBEsol, crystals that were too anharmonic for this method or had imaginary modes came out at 0.3 to 4 times the measured value."}, "notes": ["The crystal is taken as perfectly ordered, and any mixing of its elements on one kind of site, as in a solid solution, would usually lower the conductivity, and greatly if their masses differ widely.", "An element's sites are numbered in the order in which the structure lists them.", "Wavevectors q are in the reciprocal axes of the conventional cell.", "The vibrations are calculated without spin–orbit coupling, which can shift them with such heavy atoms.", "The remaining notes are on the crystal's structure and ground state.", "Without spin–orbit coupling, the gap in r²SCAN+rVV10 of a compound of Pb, Bi or Po can be far wider than the real one, as it is in PbTe and Bi₂Te₃.", "With spin–orbit coupling a gap in r²SCAN+rVV10 is usually too narrow, so it needn't be nearer the real one than the gap without.", "r²SCAN+rVV10 can choose the wrong magnetic order, or give one to a crystal that really has none."], "caution": "Some of these results are doubtful; see the notes after them.", "structure": {"cell": {"a": 13.221, "b": 4.057, "c": 15.274, "beta": 115.54}, "sites": [["Bi", "4i", 0.2201, 0, 0.3714], ["Bi", "4i", 0.3518, 0, 0.1398], ["Mn", "2a", 0, 0, 0], ["Mn", "2c", 0, 0, 0.5], ["Se", "4i", 0.0144, 0, 0.1747], ["Se", "4i", 0.1663, 0, 0.6797], ["Se", "4i", 0.3425, 0, 0.9561], ["Se", "4i", 0.4015, 0, 0.557]], "relaxed_in": "r²SCAN+rVV10", "starting_structure": "a calculated one from the Materials Project"}, "values": {"conductivity_W_per_m_K": null}, "ground_state": {"method": "r²SCAN+rVV10", "program": "dft", "energy_above_hull_meV_per_atom": 1, "magnetic_order": "antiferromagnetic"}, "notes_on_the_results": {"notes": ["The conductivity isn't settled, since at 600 K the calculated widths of its phonons are on average 9.5% of their frequencies, and we trust this perturbation theory only up to 8%. The fitted force constants give no imaginary phonon.", "The solution itself came to 0.62 W/(m K), as a mean over directions. That and the figures below may be far off, and count as no values. In our tests, crystals that were too anharmonic mostly came out at 0.4 to 0.9 times their measured conductivities, but CuI at 4 times. The force constants were fitted to the forces in 50 randomly displaced supercells, with Born charges found by perturbation theory with PBEsol+U, on the crystal as relaxed in that, with a U of 3.9 eV on Mn.", "By direction, the solution came to 0.60 W/(m K) along a, 0.87 along b and 0.40 along c, and its principal values are 0.39, 0.61 and 0.87. The lowest lies 12° from the normal to a and b.", "The forces are those of the antiferromagnetic state that was calculated, at 0 K. Its spins then have less symmetry than the crystal, so the fit averages the force constants over their domains, and misses the harmonic forces by 0.4%. Heat that the spins carry is left out, and so is their scattering of phonons. That scattering would lower the lattice's part, above all where the spins are disordered. In our test at 300 K, MnF₂, MnO and MnTe, and NiO and Fe₂O₃ with a U, came out at 0.7 to 1.4 times their measured conductivities, but Cr₂O₃ at 3.4 times.", "The heat capacity is 1.56 MJ/(m³ K). In displacements as large as classical thermal motion's, the cubic forces are 29% of the harmonic ones. The strongest bonds set that figure, which says little of a loosely held atom. Over all the modes, most of which carry little heat, the phonons' widths are on average 9.5% of their frequencies. Four-phonon collisions make 15% of the scattering of those that carry the heat.", "Half of the heat is carried by phonons below 27 cm⁻¹, and nine tenths below 94, in a spectrum that reaches 224 and whose widest gap runs from 196 to 214. Half is carried by free paths of over 6.0 nm, in modes that hold 1.2% of the heat capacity. Half is carried by phonons that are faster than 1.4 km/s, and half by those that live longer than 4.2 ps. These medians follow whichever modes still carry the heat, so more scattering can raise them. Those figures are of the mean over directions. In the worst one, half of the heat is carried by modes that hold 0.17% of the heat capacity, and the carriers' velocities have a median component that way of 1.1 km/s, and their lifetimes a median of 8.1 ps. In the best, those are 1.3%, 1.1 km/s and 3.2 ps.", "By frequency, in steps of 20 cm⁻¹ from zero, the shares of the heat are 31, 37, 14, 5, 3, 3 and 3%, with 4% above 140. By branch, counted from the lowest at each wavevector, the first 6 carry 22, 16, 16, 12, 5 and 3%, and the other 36 together 26%.", "These are the 8 modes with the largest shares of the heat on this mesh of 450 wavevectors, each with its number of equivalent wavevectors, its frequency, speed and lifetime, and their joint share: branch 2 at q = (1/5, 1/15, 0), ×4, 14 cm⁻¹, 1.7 km/s, 28 ps, 3.0%; branch 3 at q = (1/5, 0, 0), ×2, 16 cm⁻¹, 2.9 km/s, 17 ps, 2.9%; branch 3 at q = (0, 1/15, 0), ×2, 19 cm⁻¹, 3.3 km/s, 12 ps, 2.7%; branch 3 at q = (0, 0, 1/3), ×2, 14 cm⁻¹, 1.7 km/s, 33 ps, 2.7%; branch 2 at q = (1/5, 1/15, −1/3), ×4, 17 cm⁻¹, 1.6 km/s, 16 ps, 2.0%; branch 1 at q = (1/5, 0, 0), ×2, 9 cm⁻¹, 1.6 km/s, 33 ps, 1.9%; branch 4 at q = (1/5, 0, −1/3), ×2, 21 cm⁻¹, 2.5 km/s, 9.9 ps, 1.8%; branch 1 at q = (1/5, 1/15, 0), ×4, 11 cm⁻¹, 1.5 km/s, 17 ps, 1.5%. The modes nearest Γ also stand for the longer waves that the mesh misses, so their shares, and those of the lowest frequencies, depend on the mesh. The four-phonon rates are sampled at random, so the lifetime and share of a mode that is scattered mostly that way can be far off.", "It would be 12% higher without four-phonon scattering, the same with one isotope of each element, and 1% lower by relaxation times, which treat every collision as resisting the flow. Tunnelling between modes gives 39% of it, or 0.24 W/(m K), which is left out of the shares of the heat above. Our own correction for the longest sound waves, which phono3py's mesh samples poorly, gives 8% of the conductivity. In grains of 100 nm, whose walls scatter every phonon, it is 0.58 W/(m K), or 94% as much. Of the heat in those grains, tunnelling aside, half is carried below 31 cm⁻¹ and nine tenths below 103, and the lowest three branches carry 51%. With the bulk crystal's tunnelling, the conductivity within such a grain is 0.55 W/(m K) along a, 0.82 along b and 0.37 along c. Tunnelling isn't calculated again for the mean values without four-phonon scattering, with one isotope of each element and in grains, but is held at 0.24 W/(m K).", "By the fitted force constants, the lowest optical mode at Γ is 12 cm⁻¹, moving the atoms mostly along b, with 57% of its kinetic energy on Bi (34% on Bi2 and 23% on Bi1) and 37% on Se (12% on Se4 and 11% on Se2); and the lowest mode of the waves that double the cell, at q = (0, 0, 1/2), is 7 cm⁻¹, moving the atoms mostly along b, with 60% of its kinetic energy on Bi (59% on Bi2) and 34% on Se (18% on Se1 and 16% on Se3). Under 40 cm⁻¹ the fit can be off by tens of cm⁻¹, and can hide a weak instability.", "At 600 K its phonons are strongly damped. Heat then also shifts their frequencies, which is left out, and can change the value by a third or more.", "In its harmonic spectrum, by frozen waves, a mode at Γ or on the zone's boundary is too soft, beside the calculation's noise, to be sure of its frequency or that it's real.", "The remaining notes are on the crystal's structure and ground state.", "The ground state's band edges weren't searched for again with spin–orbit coupling, so its gap with that may be too wide."]}, "run_times": {"this_property": ["Drawing of randomly displaced supercells: 2 s on 4 vCPUs (Intel Xeon).", "r²SCAN+rVV10 single point, 54 runs (spin-polarised): from 34 s (84 atoms, 2 k-points) to 4.5 min (140 atoms, 3 k-points) on 16 vCPUs (AMD EPYC), summing to 1.7 h.", "PBEsol+U single point, 2 runs (28 atoms, spin-polarised): 14 s (18 k-points) and 34 s (72 k-points) on 16 vCPUs (AMD EPYC).", "PBEsol+U relaxation (28 atoms, 18 k-points, spin-polarised, 6 steps): 28 s on 16 vCPUs (AMD EPYC).", "PBEsol+U single point with band energies, 4 runs (28 atoms, 72 k-points, spin-polarised): from 46 s (bands at 15 k-points) to 2.4 min (bands at 112 k-points) on 16 vCPUs (AMD EPYC), summing to 5.5 min.", "PBEsol+U DFPT permittivity and Born charges with their ground state (28 atoms, 40 k-points, spin-polarised): 36 min on 32 vCPUs (AMD EPYC).", "phono3py and FourPhonon, phonon Boltzmann transport with three-phonon scattering and randomly sampled four-phonon processes, after a fit of force constants to given forces (14 atoms, 450 three-phonon q-points): 3.8 min on 16 vCPUs (Intel Xeon).", "Together these used 49 vCPU-hours."]}}